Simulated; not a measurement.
{"formula": "Zn2In2O5", "space_group": "R3m", "property": "surface energy and band edges", "of": {"face": "(0 0 0 1)", "terminations": ["InO, with O at 2.17 Å and Zn at 2.69 Å beneath it as cut", "O, with Zn at 0.55 Å, O at 2.50 Å and In at 3.53 Å beneath it as cut"]}, "method": {"name": "r²SCAN on a slab", "program": "dft"}, "notes": ["The cut breaks 9.8 In–O (2.17 Å) bonds per nm², besides 9.8 Zn–O (2.75 Å) contacts, for the two new faces together.", "The slab's two sides differ, so its energy and stress are their means, and any pair of numbers is in the order of the terminations.", "The slab is bare and stoichiometric. A learned potential (PET-OMat) chose its cut.", "The remaining notes are on the crystal's structure and ground state.", "The gap of an oxide of Zn, Cd, In or tetravalent Sn in r²SCAN is often half the real one."], "caution": "Some of these results are doubtful; see the notes after them.", "structure": {"cell": {"a": 3.433, "c": 34.108}, "sites": [["Zn", "3a", 0, 0, 0], ["Zn", "3a", 0, 0, 0.1592], ["In", "3a", 0, 0, 0.4132], ["In", "3a", 0, 0, 0.5793], ["O", "3a", 0, 0, 0.0805], ["O", "3a", 0, 0, 0.2165], ["O", "3a", 0, 0, 0.3495], ["O", "3a", 0, 0, 0.4772], ["O", "3a", 0, 0, 0.9429]], "relaxed_in": "r²SCAN", "starting_structure": "a calculated one from the Alexandria database", "slab": {"atoms": 18, "thickness_A": 22.7, "surface_cell": {"a": 3.43, "b": 3.43, "gamma": 120.0}}}, "values": {"mean_surface_energy_J_per_m2": null, "ionisation_energy_eV": null, "electron_affinity_eV": null}, "ground_state": {"method": "r²SCAN", "program": "dft", "energy_above_hull_meV_per_atom": 94, "magnetic_order": "none"}, "notes_on_the_results": {"notes": ["As cut, the slab has an electric field inside, from a polar cut or from charge that passes between its sides, and it wasn't relaxed. Another termination of this face needn't have one. Such a field tilts a slab's levels, and makes its energy depend on its thickness. So its figures are unreliable, and none is given as a value."], "on_the_method": {"known_error": "None applies, since it gives no value."}}, "run_times": {"this_property": ["The learned potential PET-OMat, first guess at the structure, which DFT may not use (9 atoms): 11 s on 4 vCPUs (AMD EPYC).", "The learned potential PET-OMat, screening and relaxations of candidate slabs, 5 runs (at most 128 atoms): from 41 s (1 face) to 8.2 min (13 faces) on 16 vCPUs (AMD EPYC), summing to 14 min.", "r²SCAN relaxation in a fixed cell, 5 runs (cell with vacuum): from 32 s (54 atoms, 6 k-points, 5 steps) to 3.6 min (81 atoms, 33 k-points, 3 steps) on 16 vCPUs (Intel Xeon), summing to 9.0 min.", "r²SCAN single point, 17 runs: from 14 s (18 atoms, 256 k-points, cell with vacuum) to 6.4 min (108 atoms, 40 k-points, cell with vacuum) on 16 vCPUs, summing to 32 min.", "r²SCAN single point, 9 runs: from 11 s (9 atoms, 108 k-points) to 97 s (9 atoms, 1,536 k-points) on 4 vCPUs (Intel Xeon), summing to 4.0 min.", "r²SCAN single point with band energies, 2 runs (81 atoms, cell with vacuum): 2.5 min (8 k-points, bands at 22 k-points) and 3.1 min (64 k-points, bands at 29 k-points) on 16 vCPUs.", "r²SCAN single point with band energies, 2 runs (9 atoms, bands at 1 k-point): 7 s (100 k-points) and 9 s (128 k-points) on 4 vCPUs (Intel Xeon).", "HSE06 single point with band energies (9 atoms, 128 k-points, bands at 1 k-point): 21 s on 16 vCPUs (Intel Xeon).", "HSE06 single point, 2 runs (54 atoms, cell with vacuum): 2.5 min (6 k-points) and 7.6 min (12 k-points) on 16 vCPUs (Intel Xeon).", "Together these used 19 vCPU-hours.", "These runs were for 6 cuts of its faces together."]}}